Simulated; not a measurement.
{"formula": "SrAgScTe3", "space_group": "P2_1/m", "property": "Seebeck coefficient against doping and temperature", "of": {"carriers": "holes"}, "method": {"name": "Boltzmann equation at a constant relaxation time, on r²SCAN's bands with spin–orbit coupling and without rVV10", "program": "The DFT code and BoltzTraP2 26.3.1", "known_error": "In our tests on 18 doped crystals with gaps under 1 eV in r²SCAN, it missed 76 measured coefficients by 24 μV/K in the median, and nine in ten by under 100. Our checks add no k-points between the lines that a note describes, so a value can occasionally be off by several times what they show, above all where many bands cross near an edge, as in a supercell."}, "notes": ["Each mass is that of one parabolic band with as many holes and the same conductivity or Seebeck coefficient. Those are of the holes alone, and count the undoped crystal's own among them.", "The values without an axis are for grains of all orientations side by side. In so low a symmetry the axes are the conductivity's principal ones, which are found anew at each doping and temperature.", "While one sign of carrier conducts, the coefficient depends on how the relaxation time changes with energy, and not on its length. The second set of values has scattering in proportion to the density of states, which in doped crystals missed measurements by more, nearly always falling short, and sometimes had the wrong sign.", "Doping only moves the Fermi level in the static crystal's bands, which is crude at 10²¹ per cm³. Phonon drag and polarons are left out, and whether the crystal can be so doped or so heated isn't calculated.", "The remaining notes are on the crystal's structure and ground state.", "r²SCAN+rVV10 puts Cu's and Ag's filled d levels too high, so such a compound's gap is typically 0.6 to 1.1 eV too narrow, and can close.", "With spin–orbit coupling a gap in r²SCAN+rVV10 is usually too narrow, so it needn't be nearer the real one than the gap without."], "caution": "Some of these results are doubtful; see the notes after them.", "structure": {"cell": {"a": 8.539, "b": 4.307, "c": 9.882, "beta": 104.96}, "sites": [["Ag", "2e", 0.0809, 0.25, 0.0857], ["Sr", "2e", 0.207, 0.25, 0.7598], ["Sc", "2e", 0.6791, 0.25, 0.6645], ["Te", "2e", 0.0971, 0.25, 0.371], ["Te", "2e", 0.5616, 0.25, 0.3548], ["Te", "2e", 0.7252, 0.25, 0.968]], "relaxed_in": "r²SCAN+rVV10", "starting_structure": "a calculated one from the Alexandria database"}, "values": {"net_doping_per_cm3": [1e+18, 1e+19, 1e+20, 1e+21], "seebeck_coefficient_microvolt_per_K": {"300 K": [401, 213, 81, 28], "600 K": [338, 318, 156, 54], "900 K": [35, 261, 211, 79]}, "seebeck_coefficient_with_scattering_by_density_of_states_microvolt_per_K": {"300 K": [338, 152, 22, 14], "600 K": [313, 237, 73, 20], "900 K": [36, 198, 121, 29]}, "seebeck_coefficient_by_axis_microvolt_per_K": {"best conducting": {"300 K": [398, 209, 72, 32], "600 K": [344, 308, 146, 62], "900 K": [34, 256, 205, 91]}, "second": {"300 K": [407, 220, 95, 21], "600 K": [390, 336, 171, 43], "900 K": [-13, 314, 219, 62]}, "third": {"300 K": [401, 213, 78, 33], "600 K": [145, 311, 156, 60], "900 K": [166, 113, 212, 84]}}, "conductivity_over_relaxation_time_1e18_per_ohm_m_s": {"300 K": [0.066, 0.63, 4.8, 28], "600 K": [0.071, 0.5, 4.2, 26], "900 K": [0.37, 0.54, 3.7, 25]}, "conductivity_over_relaxation_time_by_axis_1e18_per_ohm_m_s": {"best conducting": {"300 K": [0.12, 1.1, 8.0, 41], "600 K": [0.12, 0.85, 6.8, 40], "900 K": [0.6, 0.88, 5.9, 39]}, "second": {"300 K": [0.062, 0.6, 5.0, 34], "600 K": [0.07, 0.52, 4.7, 32], "900 K": [0.37, 0.57, 4.3, 29]}, "third": {"300 K": [0.017, 0.16, 1.2, 7.7], "600 K": [0.023, 0.13, 1.0, 7.3], "900 K": [0.14, 0.18, 0.94, 6.9]}}, "undoped_seebeck_coefficient_microvolt_per_K": {"300 K": 83, "600 K": 9, "900 K": -7}, "undoped_seebeck_coefficient_with_scattering_by_density_of_states_microvolt_per_K": {"300 K": 299, "600 K": 84, "900 K": 3}, "undoped_seebeck_coefficient_by_axis_microvolt_per_K": {"best conducting": {"300 K": 181, "600 K": 36, "900 K": -8}, "second": {"300 K": -155, "600 K": -110, "900 K": -79}, "third": {"300 K": 276, "600 K": 221, "900 K": 202}}, "undoped_conductivity_over_relaxation_time_1e18_per_ohm_m_s": {"300 K": 0.00024, "600 K": 0.049, "900 K": 0.37}, "undoped_conductivity_over_relaxation_time_by_axis_1e18_per_ohm_m_s": {"best conducting": {"300 K": 0.00039, "600 K": 0.08, "900 K": 0.59}, "second": {"300 K": 0.00023, "600 K": 0.05, "900 K": 0.38}, "third": {"300 K": 8.6e-05, "600 K": 0.018, "900 K": 0.13}}, "undoped_carriers_of_each_sign_per_cm3": {"300 K": 2000000000000000.0, "600 K": 5e+17, "900 K": 4.4e+18}, "fermi_level_below_the_valence_band_top_eV": {"300 K": [-0.06, 0.01, 0.13, 0.38], "600 K": [-0.17, -0.06, 0.09, 0.37], "900 K": [-0.21, -0.14, 0.05, 0.36]}, "conductivity_mass_in_electron_masses": {"300 K": [0.43, 0.45, 0.59, 1.0], "600 K": [0.55, 0.57, 0.67, 1.1], "900 K": [0.69, 0.69, 0.77, 1.1]}, "seebeck_mass_in_electron_masses": {"300 K": [0.49, 0.5, 0.6, 0.92], "600 K": [0.59, 0.6, 0.7, 0.92], "900 K": [0.7, 0.71, 0.77, 0.91]}, "highest_power_factor_over_relaxation_time_1e10_W_per_m_K2_s": {"300 K": 3.5, "600 K": 11, "900 K": 20}, "doping_at_that_power_factor_per_cm3": {"300 K": 4e+20, "600 K": 3e+20, "900 K": 4e+20}, "seebeck_coefficient_at_that_power_factor_microvolt_per_K": {"300 K": 50, "600 K": 102, "900 K": 134}, "with_a_coefficient_of_at_least_100_microvolt_per_K": {"highest_power_factor_over_relaxation_time_1e10_W_per_m_K2_s": {"300 K": 3.3}, "doping_at_that_power_factor_per_cm3": {"300 K": 3e+19}, "seebeck_coefficient_at_that_power_factor_microvolt_per_K": {"300 K": 137}}, "gap_of_these_bands_eV": 0.45}, "ground_state": {"method": "r²SCAN+rVV10", "program": "dft", "energy_above_hull_meV_per_atom": 0, "magnetic_order": "none"}, "notes_on_the_results": {"notes": ["The undoped crystal's own electrons and holes change the coefficient by 10 μV/K or more up to 10¹⁸ per cm³ at 600 K and up to 10¹⁹ at 900 K, and the second set's often at heavier doping and lower temperature too. Those values hang on the gap, and on giving electrons and holes the same relaxation time. r²SCAN usually makes a gap too narrow. HSE06 gives these bands a gap of 0.81 eV.", "The bands have a gap of 0.45 eV, against a gap of 0.61 eV without spin–orbit coupling.", "Within 0.3 eV of their top, the valence bands have maxima at Γ (one valley) and at Γ (one valley, 0.25 eV lower).", "The sums count the calculated bands' states within 1.2 eV of the band edges, with BoltzTraP2's limit on the Fermi function's argument (fd._FD_XMAX) set to 60. For the second set, our script finds the mean squared velocity at each energy in bins of 0.005 meV, on up to eight randomly shifted k-meshes.", "BoltzTraP2 interpolated the bands from 395 k-points that symmetry leaves distinct, and misses further points near the edges by about 1 meV. The crystal's lattice planes lie up to 9.5 Å apart, so each k-point near a band edge was put on a line of 12 across the zone, at right angles to those planes. As a check, the sums were repeated with lines of half as many, and with a Fourier series that is smoother from one line to the next, each time with other random shifts. That changes the given tables of Seebeck coefficients and conductivities by 1% or less, with a coefficient's size taken as at least 86 μV/K and at most 500.", "The undoped values hang on the gap, and the coefficient above all on the assumption that electrons and holes have the same relaxation time. At 900 K the two sets disagree even in its sign, so the bands alone don't settle it. At 300 K they hold only for a perfect crystal, since a real one's defects can outnumber so few carriers.", "The highest power factor is sought among the dopings of 10¹⁷ to 10²¹ per cm³ that give the coefficient the carriers' own sign, and leave the Fermi level within 0.5 eV of the gap. At 300 K its coefficient is under 100 μV/K in size, so the carriers' own conduction of heat would leave a poor thermoelectric."]}, "run_times": {"this_property": ["r²SCAN single point, 2 runs (12 atoms): 17 s (30 k-points) and 47 s (120 k-points) on 4 vCPUs (Intel Xeon).", "r²SCAN single point with band energies (12 atoms, 72 k-points, bands at 120 k-points): 33 s on 16 vCPUs (Intel Xeon).", "r²SCAN single point with band energies (12 atoms, 72 k-points, bands at 20 k-points): 44 s on 4 vCPUs (Intel Xeon).", "r²SCAN+SOC single point with band energies, 3 runs (12 atoms, 60 k-points): from 83 s (bands at 39 k-points) to 98 s (bands at 100 k-points) on 16 vCPUs (Intel Xeon), summing to 4.5 min.", "r²SCAN+SOC single point with band energies (12 atoms, 60 k-points, bands at 206 k-points): 3.2 min on 16 vCPUs (Intel Xeon).", "BoltzTraP2, band interpolation and Boltzmann transport, 3 runs (12 atoms, 10 bands): from 11 s (293 irreducible k-points) to 13 s (395 irreducible k-points) on 4 vCPUs (AMD EPYC), summing to 35 s.", "BoltzTraP2, band interpolation and search for valleys (12 atoms, 10 bands, 195 irreducible k-points): 4 s on 4 vCPUs (Intel Xeon).", "Together these used 2.4 vCPU-hours."]}}